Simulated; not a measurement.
{"formula": "Fr2Sb3", "space_group": "Fmmm", "property": "spin–orbit splittings at the band edges", "method": {"name": "r²SCAN with spin–orbit coupling", "program": "dft", "known_error": "In our tests on 11 semiconductors with no atom heavier than tellurium, r²SCAN's split-off energies were typically 5% under the measured ones (in Carrier and Wei, arXiv:cond-mat/0403409), while its gaps are usually too narrow, and its spin splittings have had only one test against measurement (Sakano et al., arXiv:1205.3005)."}, "notes": ["The bands, and so the gap, were made self-consistent with spin–orbit coupling, with no atom moved.", "The crystal has an inversion, which with time reversal keeps every level twofold, so no band's spins are split.", "The ground state's gap with the coupling is from another run, whose band edges were sought in another way.", "Coordinates of k are in the reciprocal axes of the conventional cell.", "The remaining notes are on the crystal's structure and ground state.", "Nearly all the compounds of Fr from which the hull is built are copies of like elements' compounds, so a missing competing phase is likelier than usual."], "caution": "The crystal's structure or ground state is in some doubt; see the notes after the results.", "structure": {"cell": {"a": 10.039, "b": 11.628, "c": 16.897}, "sites": [["Fr", "8f", 0.25, 0.25, 0.25], ["Fr", "8h", 0, 0.2436, 0], ["Sb", "8i", 0, 0, 0.3353], ["Sb", "16n", 0.2393, 0, 0.4179]], "relaxed_in": "r²SCAN+rVV10", "starting_structure": "a guess, made by putting other elements into another crystal's structure, with its cell estimated from like compounds, by learned potentials and a fit to DFT's volumes"}, "values": {"r²SCAN_gap_without_the_coupling_eV": 0.49, "r²SCAN_gap_with_the_coupling_eV": 0.48, "valence_top_at": "zone-boundary point k = (0, 1, 0)", "conduction_bottom_at": "near k = (0.1, 1, 0)", "valence_spin_splitting_meV": 0, "valence_spin_splitting_coefficient_α_eV_Å": 0, "conduction_spin_splitting_meV": 0, "conduction_spin_splitting_coefficient_α_eV_Å": 0}, "ground_state": {"method": "r²SCAN+rVV10", "program": "dft", "energy_above_hull_meV_per_atom": 18, "magnetic_order": "none"}, "notes_on_the_results": {"notes": ["Without the coupling, neither edge is a threefold level that lies clear of the other bands, so no split-off energy is given.", "The remaining notes are on the crystal's structure and ground state.", "In r²SCAN+rVV10, a gap as narrow as this crystal's is often half the real one, or less."]}, "run_times": {"this_property": ["r²SCAN single point, 2 runs (10 atoms): 29 s (3×3×3 k-mesh) and 65 s (96 k-points) on 4 vCPUs (Intel Xeon).", "r²SCAN single point with band energies (10 atoms, 45 k-points, bands at 71 k-points): 11 s on 16 vCPUs (AMD EPYC).", "r²SCAN single point with band energies, 2 runs (10 atoms, 45 k-points, bands at 35 k-points): 76 to 80 s each on 4 vCPUs (Intel Xeon).", "r²SCAN+SOC single point with band energies (10 atoms, 32 k-points, with a search for the band edges over many further k-points): 14 min on 16 vCPUs (Intel Xeon).", "Together these used 4.0 vCPU-hours."]}}